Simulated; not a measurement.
{"formula": "C8H7BrN4", "space_group": "Pca2_1", "property": "electric field gradients and quadrupole couplings", "method": {"name": "r²SCAN+rVV10", "program": "dft", "known_error": "In our tests on 74 crystals, 83 quadrupole couplings of various elements lay typically 10% from the measured ones, and within 25% four times in five, though small ones can be far off."}, "notes": ["The gradients are for atoms at rest. Vzz is the tensor's principal value of largest size. A coupling is the size of eQVzz/h, for the isotope's tabulated quadrupole moment Q (Stone, IAEA, INDC(NDS)-0833, 2021). A site's number counts its element's sites in the structure's order.", "Our tests had no ²H, and no ¹⁴N in a molecule. Where water or a CH₃, NH₃ or NH₄ group turns, a measured coupling is an average, and can be far smaller.", "The remaining notes are on the crystal's structure and ground state.", "In a crystal of molecules, the gap in r²SCAN+rVV10 was typically 35 to 45% narrower than by G₀W₀ in our tests."], "values": {"sites": {"C1": {"Vzz_1e21_V_per_m2": -1.89, "asymmetry": 0.57}, "C2": {"Vzz_1e21_V_per_m2": 2.55, "asymmetry": 0.21}, "C3": {"Vzz_1e21_V_per_m2": 3.01, "asymmetry": 0.08}, "C4": {"Vzz_1e21_V_per_m2": 2.16, "asymmetry": 0.73}, "C5": {"Vzz_1e21_V_per_m2": 4.19, "asymmetry": 0.14}, "C6": {"Vzz_1e21_V_per_m2": 2.68, "asymmetry": 0.22}, "C7": {"Vzz_1e21_V_per_m2": 3.12, "asymmetry": 0.1}, "C8": {"Vzz_1e21_V_per_m2": -3.41, "asymmetry": 0.49}, "H1": {"Vzz_1e21_V_per_m2": 2.86, "asymmetry": 0.06, "isotope": "2H", "quadrupole_coupling_size_MHz": 0.197, "highest_NQR_line_MHz": 0.151}, "H2": {"Vzz_1e21_V_per_m2": 2.62, "asymmetry": 0.09, "isotope": "2H", "quadrupole_coupling_size_MHz": 0.181, "highest_NQR_line_MHz": 0.14}, "H3": {"Vzz_1e21_V_per_m2": 2.87, "asymmetry": 0.07, "isotope": "2H", "quadrupole_coupling_size_MHz": 0.198, "highest_NQR_line_MHz": 0.152}, "H4": {"Vzz_1e21_V_per_m2": 2.84, "asymmetry": 0.06, "isotope": "2H", "quadrupole_coupling_size_MHz": 0.197, "highest_NQR_line_MHz": 0.15}, "H5": {"Vzz_1e21_V_per_m2": 2.76, "asymmetry": 0.09, "isotope": "2H", "quadrupole_coupling_size_MHz": 0.191, "highest_NQR_line_MHz": 0.147}, "H6": {"Vzz_1e21_V_per_m2": 2.72, "asymmetry": 0.08, "isotope": "2H", "quadrupole_coupling_size_MHz": 0.188, "highest_NQR_line_MHz": 0.145}, "H7": {"Vzz_1e21_V_per_m2": 2.83, "asymmetry": 0.05, "isotope": "2H", "quadrupole_coupling_size_MHz": 0.196, "highest_NQR_line_MHz": 0.149}, "N1": {"Vzz_1e21_V_per_m2": -8.78, "asymmetry": 0.6, "isotope": "14N", "quadrupole_coupling_size_MHz": 4.34, "highest_NQR_line_MHz": 3.91}, "N2": {"Vzz_1e21_V_per_m2": -9.04, "asymmetry": 0.34, "isotope": "14N", "quadrupole_coupling_size_MHz": 4.47, "highest_NQR_line_MHz": 3.72}, "N3": {"Vzz_1e21_V_per_m2": -5.41, "asymmetry": 0.78, "isotope": "14N", "quadrupole_coupling_size_MHz": 2.68, "highest_NQR_line_MHz": 2.53}, "N4": {"Vzz_1e21_V_per_m2": -8.86, "asymmetry": 0.59, "isotope": "14N", "quadrupole_coupling_size_MHz": 4.38, "highest_NQR_line_MHz": 3.93}, "Br": {"Vzz_1e21_V_per_m2": 73.5, "asymmetry": 0.11, "Vzz_axis": "towards a neighbouring C", "isotope": "79Br", "quadrupole_coupling_size_MHz": 549, "highest_NQR_line_MHz": 275}}}, "structure": {"cell": {"a": 5.984, "b": 6.655, "c": 21.405}, "sites": [["C", "4a", -0.0028, 0.2485, 0], ["C", "4a", 0.0261, 0.1896, 0.1743], ["C", "4a", 0.0518, 0.8208, 0.6132], ["C", "4a", 0.0824, 0.2426, 0.0636], ["C", "4a", 0.1072, 0.7994, 0.8807], ["C", "4a", 0.1221, 0.3222, 0.6363], ["C", "4a", 0.2011, 0.311, 0.5756], ["C", "4a", 0.2399, 0.2632, 0.1851], ["H", "4a", 0.0444, 0.6221, 0.1457], ["H", "4a", 0.0458, 0.2426, 0.4049], ["H", "4a", 0.0793, 0.8571, 0.7128], ["H", "4a", 0.0944, 0.3552, 0.5371], ["H", "4a", 0.1314, 0.7046, 0.8399], ["H", "4a", 0.1031, 0.9572, 0.8668], ["H", "4a", 0.2188, 0.8762, 0.604], ["N", "4a", -0.0168, 0.3155, 0.9027], ["N", "4a", 0.1145, 0.3257, 0.9515], ["N", "4a", 0.2056, 0.7652, 0.4222], ["N", "4a", 0.2069, 0.8098, 0.4823], ["Br", "4a", 0.1506, 0.2861, 0.7681]], "relaxed_in": "r²SCAN+rVV10", "starting_structure": "a measured one from the Crystallography Open Database"}, "ground_state": {"method": "r²SCAN+rVV10", "program": "dft", "energy_above_hull_meV_per_atom": 332, "magnetic_order": "none"}, "notes_on_the_results": {"notes": ["Among the atoms of Br, Vzz lies along 4 different directions.", "By Löwdin's projections, Br's p orbital along the axis of Vzz holds 1.19 electrons, and the two across it 1.94 each on average. These counts move charge from anions to cations, so they compare only between sites with like neighbours, and to about 0.03 electron. In our tests such counts followed large changes of a gradient, but not always those of about 10%.", "The remaining notes are on the crystal's structure and ground state.", "Its volume ends 7% smaller than in the measured structure from which it began. The calculation leaves out thermal and zero-point expansion."]}, "run_times": {"this_property": ["r²SCAN+rVV10 single point with electric field gradients (80 atoms, 50 k-points): 54 s on 16 vCPUs (Intel Xeon).", "r²SCAN+rVV10 single point (80 atoms, 50 k-points): 1.9 min on 16 vCPUs (Intel Xeon).", "Together these used 45 vCPU-minutes."]}}